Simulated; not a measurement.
{"title": "H₂O(g) → OH* + H*, at two atoms of one trimer (bare As and bare As) on GaAs(111)B-2×2", "sort": "dissociative adsorption", "process": "epitaxy on GaAs from the vapour, or its doping, pretreatment or contamination", "equation": "H₂O(g) → OH* + H*", "surface": "GaAs(111)B-2×2: one As trimer and one rest atom in each 2×2 unit. It is clean. The site is two atoms of one trimer (As and As), which are bare. In the equation, * marks a group on the surface.", "molecules": ["water"], "series": [{"series": "dissociative adsorption, as the face changes (reaction: H₂O(g) → OH* + H*; crystal: GaAs; cover of the other sites: none)", "what_changes": "the face", "here": "(111)B-2×2, at two atoms of one trimer (bare As and bare As)"}, {"series": "dissociative adsorption, as the reaction changes (crystal: GaAs; face: (111)B-2×2; cover of the other sites: none; at two atoms of one trimer (bare As and bare As))", "what_changes": "the reaction", "here": "H₂O(g) → OH* + H*"}, {"series": "dissociative adsorption, as the crystal changes (reaction: H₂O(g) → OH* + H*; face: (111)B-2×2; cover of the other sites: none; at two atoms of one trimer (bare As and bare As))", "what_changes": "the crystal", "here": "GaAs"}], "method": {"slab": "The slab has 6 atomic layers, and was built at the bulk's r²SCAN+rVV10 lattice constants. Its lowest two layers are held, as is the underside's ending of H on three dangling bonds in four and AsH₃ on the fourth. The top's reconstruction and cover were chosen, and weren't tested against others. For this record DFT relaxed all but the 45 held atoms of the slab's 102 (Ga₃₆As₄₈H₁₈), in a periodic cell of 13.83 by 13.83 Å at 60° (1.66 nm²) that is 27.5 Å high.", "dft": "Plane-wave PAW DFT in our DFT code, with a cutoff of 540 eV (around which the plane waves fade out), a 2×2 mesh of k-points shifted from Γ by 0.5 and 0.5 of a step, Gaussian smearing of 0.02 eV and a dipole correction. Each gas is one molecule in a box, at the same cutoff. Structures were converged on r²SCAN+rVV10's own forces, to 0.03 eV/Å unless a doubt says otherwise, by our optimiser, in which a learned potential only chooses the next point. Each energy is then a single point with a search for lower electronic states, magnetic ones included. The values in HSE06-D3(BJ), rev-vdW-DF2 and RPBE are such single points on r²SCAN+rVV10's structures, and not those methods' own minima or saddles. RPBE has no dispersion term, so can put a state that dispersion binds, as it does a large adsorbed molecule, far too high.", "search": "Paths were searched with the potential PET-MAD (PET-MAD-S 1.6, learned from r²SCAN without spin), with D3(BJ) added. From 2 choices of reacting atoms it relaxed 101 poses with the bonds half made, tried to climb from 7 of them to saddles, and drove the bonds from 10 other starts, and found 15 paths, repeats included. 2 of the lowest paths were then tried in DFT. The record gives one that runs downhill from the gas if there is one, and otherwise the lowest, preferring those without side reactions. Each saddle has a negative curvature in DFT, and was followed down on both sides. A lower path, or another reaction altogether, may exist. Any barrier between the gas and the path's start wasn't searched for in DFT.", "zero_point_terms": "They are harmonic, from the vibrations of 8 atoms at and around the reacting bonds, with all the others held. Each is for r²SCAN+rVV10's own states, and needn't suit a method whose value is between others. ", "warnings": "The optimiser's points go through the program's interface for dynamics, which can warn of a trajectory's energy whenever the search jumps to an unrelated structure. A real change of electronic state at a given structure shows against its single point, and is then listed as a doubt."}, "known_errors": ["This sort of step missed our check against measurements. Against 3 measured activation energies of hydrides' and HCl's sticking on Si(001) and Ge(001), with zero-point terms added and the lowest of our mechanisms for each, r²SCAN+rVV10 was off by 0.33 eV on average (98% of their mean size), and too low in each. On the same structures the error was 0.26 eV (77%) in HSE06-D3(BJ), 0.21 eV (62%) in rev-vdW-DF2, 0.19 eV (57%) in RPBE. An apparent activation energy of sticking is only a rough measure of the saddle's energy from the gas.", "In 94 random steps of this kind, a second search with two to four times the tries found a path more than 0.1 eV lower, or one with no barrier, in 6, where barriers averaged 1.0 eV. Six slower ones hadn't ended, and neither search can find a mechanism that wasn't among its routes.", "On our structures, mostly of non-metals, VASP's single points repeated 133 of r²SCAN+rVV10's barriers to 0.008 eV on average (1% of their mean size), and 159 reaction energies to 0.012 eV (1%). A finer k-mesh moved such values by under 0.01 eV on average (under 1%), and by 0.17 eV at most.", "Energies are electronic ones, extrapolated to no smearing, with no zero-point, thermal or entropy terms and no spin–orbit coupling. They hold for this slab and coverage, and the slab's size wasn't varied for this case."], "reacting_bonds": {"site_and_mechanism": "OH goes to a surface As atom and H to the other", "bonds_to_form": ["O103–As98", "H104–As97"], "bonds_to_break": ["O103–H104"], "bonds_free_to_break_or_stay": ["As97–As98"]}, "outcome": "One saddle was found on the path.", "values": [{"quantity": "barrier", "definition": "The energy of the saddle less that of the path's start.", "eV": {"r²SCAN+rVV10": 1.5, "HSE06-D3(BJ)": 1.56, "rev-vdW-DF2": 1.31, "RPBE": 1.34}, "agreement": "The slab's 3 methods with dispersion span 0.25 eV, or 17% of r²SCAN+rVV10's value.", "zero_point_term_to_add_eV": {"r²SCAN+rVV10": 0.0}}, {"quantity": "saddle's energy from the gas", "definition": "The energy of the saddle less that of the reactants apart. It's negative where the saddle lies below the gas's level.", "eV": {"r²SCAN+rVV10": 1.24, "HSE06-D3(BJ)": 1.3, "rev-vdW-DF2": 1.1, "RPBE": 1.45}, "agreement": "The slab's 3 methods with dispersion agree on the sign, and span 0.20 eV, or 16% of r²SCAN+rVV10's value. RPBE, without dispersion, has the same sign as r²SCAN+rVV10.", "zero_point_term_to_add_eV": {"r²SCAN+rVV10": 0.05}}, {"quantity": "reverse barrier", "definition": "The energy of the saddle less that of the path's end.", "eV": {"r²SCAN+rVV10": 0.77, "HSE06-D3(BJ)": 0.77, "rev-vdW-DF2": 0.59, "RPBE": 0.57}, "agreement": "The slab's 3 methods with dispersion span 0.18 eV, or 23% of r²SCAN+rVV10's value.", "zero_point_term_to_add_eV": {"r²SCAN+rVV10": 0.06}}, {"quantity": "largest rise", "definition": "Each method's own largest rise from one state to a later one, between the reactants and the products, among the states that it calculated. In r²SCAN+rVV10 it's from the path's start to the saddle.", "eV": {"r²SCAN+rVV10": 1.5, "HSE06-D3(BJ)": 1.56, "rev-vdW-DF2": 1.31, "RPBE": 1.45}, "agreement": "The slab's 3 methods with dispersion span 0.25 eV, or 17% of r²SCAN+rVV10's value.", "zero_point_term_to_add_eV": {"r²SCAN+rVV10": 0.0}}, {"quantity": "adsorption energy", "definition": "The energy of the path's start less that of the reactants apart. It's negative where the gas binds, before it reacts. Only places near the reacting sites were searched.", "eV": {"r²SCAN+rVV10": -0.27, "HSE06-D3(BJ)": -0.26, "rev-vdW-DF2": -0.21, "RPBE": 0.11}, "agreement": "The slab's 3 methods with dispersion agree on the sign, and span 0.06 eV, or 22% of r²SCAN+rVV10's value. RPBE, without dispersion, has the opposite sign to r²SCAN+rVV10.", "zero_point_term_to_add_eV": {"r²SCAN+rVV10": 0.05}}, {"quantity": "reaction energy", "definition": "The energy of the path's end less that of the reactants apart. It's negative where the step releases energy. The product is the minimum in which this path ends, and may not be the lowest.", "eV": {"r²SCAN+rVV10": 0.47, "HSE06-D3(BJ)": 0.53, "rev-vdW-DF2": 0.51, "RPBE": 0.88}, "agreement": "The slab's 3 methods with dispersion agree on the sign, and span 0.06 eV, or 13% of r²SCAN+rVV10's value. RPBE, without dispersion, has the same sign as r²SCAN+rVV10.", "zero_point_term_to_add_eV": {"r²SCAN+rVV10": -0.02}}, {"quantity": "reaction energy to the lowest product found", "definition": "The same equation's energy, to the lowest product of a separate search over sites and conformers, which was built by rule and relaxed by DFT. No path to that product was calculated. This case's series take this value. Its route or site, before it relaxed: OH goes to a surface As atom and H to the other. In it As97 is bonded to H104, As4 and As99; As98 is bonded to O103, As6 and As99; O103 is bonded to H105 and As98; H104 is bonded to As97.", "eV": {"r²SCAN+rVV10": 0.35, "HSE06-D3(BJ)": 0.42, "rev-vdW-DF2": 0.4, "RPBE": 0.82}, "agreement": "The slab's 3 methods with dispersion agree on the sign, and span 0.07 eV, or 20% of r²SCAN+rVV10's value. RPBE, without dispersion, has the same sign as r²SCAN+rVV10."}], "rate_constants": {"about": "log₁₀ of rates in s⁻¹ over one saddle at one site, by harmonic transition-state theory. Each takes its method's energies, and r²SCAN+rVV10's quantum vibrations of the atoms that the zero-point terms cover, with those under 50 cm⁻¹ raised to that. The spread is that of the methods with dispersion. It isn't the whole error, since tunnelling, other paths, anharmonic motion and the other atoms' entropy are left out. None is given where a barrier is too low for the theory, or from a molecule that the method binds by under 3kT. They haven't been checked against measurements, and aren't rates of growth or etching.", "tables": [{"of": "From the gas over the saddle. It's for a free site and an ideal gas at 1 Torr, and holds while adsorbed molecules mostly desorb again. None is given where they would mostly fill the site. ", "rates": [{"celsius": 400, "log10_per_second": {"r²SCAN+rVV10": -6.5, "HSE06-D3(BJ)": -6.9, "rev-vdW-DF2": -5.5, "RPBE": -8.1}, "spread_in_decades": 1.4}, {"celsius": 550, "log10_per_second": {"r²SCAN+rVV10": -4.7, "HSE06-D3(BJ)": -5.0, "rev-vdW-DF2": -3.8, "RPBE": -6.0}, "spread_in_decades": 1.2}, {"celsius": 700, "log10_per_second": {"r²SCAN+rVV10": -3.4, "HSE06-D3(BJ)": -3.7, "rev-vdW-DF2": -2.7, "RPBE": -4.5}, "spread_in_decades": 1.0}]}, {"of": "From the path's start over the saddle. The molecule can desorb instead, so this doesn't rank gases by how readily they react. ", "rates": [{"celsius": 400, "log10_per_second": {"r²SCAN+rVV10": 0.9, "HSE06-D3(BJ)": 0.5, "rev-vdW-DF2": null, "RPBE": null}}, {"celsius": 550, "log10_per_second": {"r²SCAN+rVV10": 2.9, "HSE06-D3(BJ)": null, "rev-vdW-DF2": null, "RPBE": null}}]}, {"of": "Backwards from the path's end over the saddle. ", "rates": [{"celsius": 400, "log10_per_second": {"r²SCAN+rVV10": 6.5, "HSE06-D3(BJ)": 6.5, "rev-vdW-DF2": 7.8, "RPBE": 8.0}, "spread_in_decades": 1.3}, {"celsius": 550, "log10_per_second": {"r²SCAN+rVV10": 7.7, "HSE06-D3(BJ)": 7.7, "rev-vdW-DF2": 8.8, "RPBE": 8.9}, "spread_in_decades": 1.1}, {"celsius": 700, "log10_per_second": {"r²SCAN+rVV10": 8.5, "HSE06-D3(BJ)": 8.5, "rev-vdW-DF2": 9.4, "RPBE": 9.5}, "spread_in_decades": 0.9}]}]}, "notes": ["The first path began above the adsorbed complex, and had its top at +2.27 eV from the reactants apart in r²SCAN+rVV10. So the potential also drove the step's bonds from that complex, and DFT tried the lowest of those paths. This record gives the second path. The first's last energy is +1.81 eV."], "states": {"about": "All of these are r²SCAN+rVV10's, unless a key names another method. An atom's number is its place in the cell, and a bonded neighbour is any atom within about 1.3 times the sum of the covalent radii, which at a saddle can be a mere contact. Energies count from the surface before the step, with any arriving gas far away. An imaginary wavenumber is from DFT's curvature along a direction that the optimiser's model gave, so its size is a lower limit. Stiff vibrations are the harmonic ones above 1300 cm⁻¹, of the atoms around the reacting bonds alone. Bader's charges are left out where their basins were doubtful, and on a slab with covalent bonds between like atoms, where their signs can mislead. Löwdin's are on another scale, and are too positive by the electrons that their orbitals miss, as their mean shows. A slab's gap and edges are those of the whole thin slab at its k-points, surface states and underside included, so they aren't the material's own. Those points omit Γ, so they can overstate even the slab's gap, and serve only to compare states. Where a molecule has no bound empty level, its LUMO is a state of its box. The dipole is the whole cell's, and is positive where its positive end is on top.", "in_order": [{"state": "the surface before the step", "is": "a minimum", "lengths_Å": {"As97–As98": 2.48}, "bonded_neighbours_Å": {"As97": "As4 2.45, As98 2.48, As99 2.49", "As98": "As6 2.45, As99 2.48, As97 2.48"}, "loewdin_charges_e": {"As97": 0.08, "As98": 0.08, "mean of all atoms": 0.03}, "gap_eV": {"r²SCAN+rVV10": 1.77, "HSE06-D3(BJ)": 2.16}, "band_edges_from_the_vacuum_eV": {"r²SCAN+rVV10": {"highest_filled": -5.3, "lowest_empty": -3.53}, "HSE06-D3(BJ)": {"highest_filled": -5.48, "lowest_empty": -3.32}}, "dipole_e_Å": -1.54}, {"state": "the arriving gas", "is": "a molecule of H₂O", "lengths_Å": {"O103–H104": 0.96}, "stiff_vibrations_per_cm": [1642, 3812, 3915], "bonded_neighbours_Å": {"O103": "H104 0.96, H105 0.96", "H104": "O103 0.96"}, "loewdin_charges_e": {"O103": -0.73, "H104": 0.43, "mean of all atoms": 0.04}, "homo_lumo_gap_eV": {"r²SCAN+rVV10": 7.22, "HSE06-D3(BJ)": 7.97}}, {"state": "the path's start", "is": "a minimum", "energy_eV": -0.27, "lengths_Å": {"O103–As98": 3.06, "H104–As97": 4.05, "O103–H104": 0.97, "As97–As98": 2.48}, "stiff_vibrations_per_cm": [1611, 3611, 3848], "bonded_neighbours_Å": {"As97": "As4 2.45, As98 2.48, As99 2.49", "As98": "As6 2.46, As99 2.48, As97 2.48", "O103": "H105 0.96, H104 0.97", "H104": "O103 0.97"}, "loewdin_charges_e": {"As97": 0.07, "As98": 0.12, "O103": -0.7, "H104": 0.39, "mean of all atoms": 0.03}, "gap_eV": {"r²SCAN+rVV10": 1.76, "HSE06-D3(BJ)": 2.15}, "dipole_e_Å": -1.37}, {"state": "the saddle", "is": "a saddle", "energy_eV": 1.24, "lengths_Å": {"O103–As98": 2.72, "H104–As97": 2.45, "O103–H104": 0.98, "As97–As98": 3.84}, "angles_deg": {"H104–O103–As98": 93, "As97–As98–O103": 59, "O103–H104–As97": 157, "As98–As97–H104": 50}, "imaginary_wavenumber_per_cm": 57, "stiff_vibrations_per_cm": [1614, 3348, 3813], "bonded_neighbours_Å": {"As97": "As99 2.43, As4 2.44", "As98": "As6 2.46, As99 2.53, As10 2.80", "O103": "H105 0.96, H104 0.98", "H104": "O103 0.98"}, "loewdin_charges_e": {"As97": -0.21, "As98": 0.19, "O103": -0.69, "H104": 0.36, "mean of all atoms": 0.03}, "gap_eV": {"r²SCAN+rVV10": 0.8, "HSE06-D3(BJ)": 1.15}, "dipole_e_Å": -1.45, "other_bonds_since_the_reactants": "As10–As98 formed"}, {"state": "the path's end", "is": "a minimum", "energy_eV": 0.47, "lengths_Å": {"O103–As98": 1.82, "H104–As97": 1.52, "O103–H104": 2.19, "As97–As98": 3.87}, "stiff_vibrations_per_cm": [2141, 3795], "bonded_neighbours_Å": {"As97": "H104 1.52, As4 2.45, As99 2.50", "As98": "O103 1.82, As6 2.45, As99 2.54", "O103": "H105 0.96, As98 1.82", "H104": "As97 1.52"}, "loewdin_charges_e": {"As97": 0.09, "As98": 0.49, "O103": -0.69, "H104": 0.05, "mean of all atoms": 0.03}, "gap_eV": {"r²SCAN+rVV10": 1.77, "HSE06-D3(BJ)": 2.15}, "dipole_e_Å": -1.34}]}, "structures": {"about": "Positions in Å of the reacting groups and the atoms that hold them, with the vacuum along +z. The slab is periodic in its plane, so two bonded atoms may be printed a cell apart. The minima and saddles are r²SCAN+rVV10's.", "the path's start": "As4 8.11 2.08 16.19; As6 11.44 4.00 16.23; As10 11.52 7.99 16.76; As97 8.48 2.79 18.51; As98 10.61 4.07 18.54; As99 8.44 5.28 18.48; O103 12.62 1.87 19.22; H104 12.15 1.11 18.84; H105 12.47 1.82 20.17", "the saddle": "As4 8.10 2.10 16.31; As6 11.51 4.10 16.15; As10 11.47 7.76 16.60; As97 8.34 2.93 18.60; As98 11.20 5.46 18.18; As99 8.69 5.32 18.48; O103 11.65 3.01 19.27; H104 10.74 2.70 19.08; H105 11.71 3.03 20.23", "the path's end": "As4 8.05 2.04 16.18; As6 11.51 4.03 16.17; As10 11.54 7.96 16.73; As97 7.82 2.75 18.51; As98 11.14 4.75 18.48; As99 8.62 5.12 18.56; O103 11.17 3.12 19.28; H104 9.20 2.24 18.92; H105 11.66 3.21 20.11"}, "run_times": ["relaxations with the learned potential PET-MAD and D3(BJ) (102 atoms): 36 s on 8 vCPUs (Intel Xeon).", "search for the step's paths with the learned potential PET-MAD and D3(BJ) (105 atoms): 1,067 s on 16 vCPUs (AMD EPYC).", "r²SCAN+rVV10 relaxation in our DFT code, with the learned potential PET-MAD choosing the steps, 9 runs (102 to 105 atoms): 127 to 530 s each on 16 vCPUs (AMD EPYC, Intel Xeon).", "r²SCAN+rVV10 single point in our DFT code, with a search for lower electronic states, 15 runs (102 to 105 atoms): 233 to 798 s each on 16 vCPUs (AMD EPYC, AMD EPYC 9755, Intel Xeon, Intel Xeon 6975P-C, Intel Xeon Platinum 8488C).", "r²SCAN+rVV10 relaxation of a molecule in our DFT code, with the learned potential PET-MAD choosing the steps (3 atoms): 17 s on 8 vCPUs (AMD EPYC).", "r²SCAN+rVV10 single point of a molecule in our DFT code, with a search for lower electronic states (3 atoms): 13 s on 8 vCPUs (AMD EPYC).", "r²SCAN+rVV10 search for saddles and their ends in our DFT code, with the learned potential PET-MAD choosing the steps, 2 runs (105 atoms): 1,102 to 2,827 s each on 16 vCPUs (AMD EPYC, AMD EPYC 9755).", "search for the lowest product with the learned potential PET-MAD and D3(BJ) (105 atoms): 195 s on 16 vCPUs (AMD EPYC).", "rev-vdW-DF2 single point in our DFT code, with a search for lower electronic states, 2 runs (102 to 105 atoms): 212 to 297 s each on 16 vCPUs (AMD EPYC 9755, Intel Xeon 6975P-C).", "RPBE single point in our DFT code, with a search for lower electronic states, 2 runs (102 to 105 atoms): 256 to 293 s each on 16 vCPUs (Intel Xeon, Intel Xeon 6975P-C).", "HSE06-D3(BJ) single point in our DFT code, with a search for lower electronic states, 2 runs (102 to 105 atoms): 46 to 52 s each on one H100.", "ωB97M-V single point in our DFT code, with a search for lower electronic states, 2 runs (102 to 105 atoms): 108 to 117 s each on one H100.", "rev-vdW-DF2 single point of a molecule in our DFT code, with a search for lower electronic states (3 atoms): 9 s on 8 vCPUs (AMD EPYC).", "RPBE single point of a molecule in our DFT code, with a search for lower electronic states (3 atoms): 5 s on 8 vCPUs (AMD EPYC).", "HSE06-D3(BJ) single point of a molecule in our DFT code, with a search for lower electronic states (3 atoms): 10 s on 8 vCPUs (AMD EPYC).", "ωB97M-V single point of a molecule in our DFT code, with a search for lower electronic states (3 atoms): 30 s on 8 vCPUs (AMD EPYC).", "rev-vdW-DF2 single points on 3 structures in our DFT code, with a search for lower electronic states, 2 runs (105 atoms): 654 to 1,435 s each on 16 vCPUs (AMD EPYC 9755, Intel Xeon).", "RPBE single points on 3 structures in our DFT code, with a search for lower electronic states, 2 runs (105 atoms): 438 to 1,293 s each on 16 vCPUs (AMD EPYC, AMD EPYC 9755).", "HSE06-D3(BJ) single points on 3 structures in our DFT code, with a search for lower electronic states, 2 runs (105 atoms): 109 to 122 s each on one H100.", "ωB97M-V single points on 3 structures in our DFT code, with a search for lower electronic states (105 atoms): 328 s on one H100.", "r²SCAN+rVV10 force constants by finite differences in our DFT code, 7 runs (102 to 105 atoms): 712 to 3,994 s each on 16 vCPUs (AMD EPYC, AMD EPYC 9755, Intel Xeon).", "r²SCAN+rVV10 force constants by finite differences in our DFT code (3 atoms): 33 s on 8 vCPUs (AMD EPYC).", "search for paths from the adsorbed complex with the learned potential PET-MAD and D3(BJ) (105 atoms): 1,297 s on 8 vCPUs (AMD EPYC 9755).", "r²SCAN+rVV10 search for a saddle in our DFT code, with the learned potential PET-MAD choosing the steps (105 atoms): 821 s on 16 vCPUs (AMD EPYC 9755)."]}